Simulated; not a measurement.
{"formula": "NbPSe", "space_group": "Immm", "property": "relaxed structure and formation energy", "method": {"name": "r²SCAN", "program": "dft", "known_error": "On compounds other than oxides and halides in our tests, it missed measured formation enthalpies by 0.06 eV per atom and volumes by 1.6% on average. Its competing phases and elements may have used one too. Put on one zero, their energies agreed within 0.13 meV per atom in nine of ten, but about one magnetic run in fifty ended in another state."}, "notes": ["A learned potential took the relaxation's first steps, and DFT finished it. No distortion of lower symmetry was looked for, except any that an order of spins or orbitals brings, so the crystal may be unstable against one.", "The hull is built from a list of measured and predicted phases of these elements, in the same method. Most of those were relaxed by a learned potential and then loosely by DFT, which in a few left the potential's cell as it was.", "In our tests the cohesive energies of 22 transition metals missed by 0.4 eV per atom on average, and a compound carries its elements' errors in proportion.", "The states at the Fermi level are averaged over about 0.1 eV.", "The formation energy is relative to bcc Nb, black P (measured enthalpies usually start from red P or else from white P, which lies higher) and trigonal Se.", "Our list of phases has no other structure of this formula, so none was compared."], "values": {"formation_energy_eV_per_atom": -0.831, "energy_above_hull_meV_per_atom": 57, "cohesive_energy_eV_per_atom": 4.95, "band_gap_eV": 0.0, "states_at_fermi_level_per_eV_per_atom": 0.35, "unenhanced_sommerfeld_coefficient_mJ_per_K2_per_mol_of_atoms": 0.84, "density_g_per_cm3": 6.38, "volume_Å3_per_atom": 17.59, "magnetic_order": "none", "dimensions_of_bonding": 3, "is_polar": false, "nearest_neighbours_Å": {"P–P": 2.29, "Nb–P": 2.6, "Nb–Se": 2.7}, "neighbours": {"Nb": "4 P at 2.60 Å, 4 Se (2 at 2.70 and 2 at 2.76 Å) and 1 Nb at 2.88 Å", "P": "2 P at 2.29 and 2.54 Å and 4 Nb at 2.60 Å", "Se": "4 Nb (2 at 2.70 and 2 at 2.76 Å) and 4 Se at 3.13 Å"}, "lowest_mixture_of_other_formulas": [{"formula": "NbP2", "space_group": "C2/m", "share_of_atoms": 0.5, "formation_energy_eV_per_atom": -0.771, "structure_is_from": "the Materials Project"}, {"formula": "NbSe2", "space_group": "P6_3/mmc", "share_of_atoms": 0.5, "formation_energy_eV_per_atom": -1.006, "structure_is_from": "the Materials Project"}], "energy_above_that_mixture_meV_per_atom": 57}, "measured": ["Measured at an unlisted temperature: a = 3.462 Å, b = 4.821 Å and c = 12.330 Å (Donohue and Bierstedt, Inorganic Chemistry 8, 2690, 1969; COD 4343766). The relaxed volume is 2.6% larger. In the measured cell, the relaxed fractional coordinates put every atom within 0.08 Å of its measured place. One P atom's nearest P in the measured crystal lies at 2.13 Å, and in the relaxed one those two lie 2.29 Å apart. Either the calculation or the measurement may be at fault, since published coordinates are often much less sure than the cell.", "Measured: volume 17.15 Å³/atom (diffraction)."], "structure": {"cell": {"a": 3.515, "b": 4.834, "c": 12.423}, "sites": [["Nb", "4i", 0, 0, 0.3841], ["P", "4g", 0, 0.237, 0], ["Se", "4j", 0.5, 0, 0.2131]], "relaxed_in": "r²SCAN", "before_relaxation": {"source": "a measured one from the Crystallography Open Database", "space_group": "Immm", "cell": {"a": 3.462, "b": 4.821, "c": 12.33}, "sites": [["Nb", "4i", 0, 0, 0.3812], ["P", "4g", 0, 0.221, 0], ["Se", "4j", 0.5, 0, 0.211]]}}, "notes_on_the_results": {"notes": ["Through its 4 P and 4 Se, Nb shares faces with 3 Nb, edges with 6 Nb, and corners with 2 Nb.", "The relaxed crystal is itself among the listed phases, one from the Materials Project, and the Materials Project or the COD lists a sample in its space group.", "No lower state came from starting with parallel or opposed spins."]}, "run_times": {"relaxation_and_ground_state": ["r²SCAN single point, 10 runs (6 atoms): from 6 s (96 k-points, spin-polarised) to 12 s (320 k-points, spin-polarised, light settings) on 4 vCPUs (AMD EPYC), summing to 91 s.", "r²SCAN single point, 4 runs (12 atoms, spin-polarised, light settings): from 8 s (216 k-points) to 14 s (200 k-points) on 16 vCPUs (AMD EPYC), summing to 40 s.", "r²SCAN relaxation (6 atoms, 384 k-points, 6 steps): 14 s on 4 vCPUs (AMD EPYC).", "r²SCAN single point with band energies (6 atoms, 480 k-points, bands at 306 k-points): 8 s on 16 vCPUs (AMD EPYC).", "Together these used 20 vCPU-minutes."]}}